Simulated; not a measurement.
{"formula": "BiSiTe3", "space_group": "R-3", "property": "one free layer's structure and bands, and the energy to peel it off the crystal", "method": {"name": "r²SCAN+rVV10, with HSE06 for the gap that is marked so", "program": "dft", "known_error": "In our tests its exfoliation energies lay within the wide scatter of measurements for three crystals and 35% under the one measurement for a fourth, the gaps of 11 monolayers were on average a fifth narrower than tunnelling spectra give on a substrate (which itself narrows them), and the ionisation energies of three dichalcogenides were within 0.15 eV of the usual values on a substrate, so that with the narrow gaps their affinities came out 0.4 to 0.6 eV too large, while wide-gap BN's ionisation energy was 1.5 eV too small. Those tests were all without HSE06."}, "notes": ["The layer's other figures leave out spin–orbit coupling.", "The shortest contact between the crystal's layers is Te–Te.", "The layer was relaxed with about 14 Å of vacuum between its images, keeping its symmetry, and wasn't tested for distortions or unstable vibrations. Its cell is converged to about 0.3% by its stress, with any steps made between relaxations in fixed cells.", "The space group and the ground state are the bulk crystal's, as are the sizes of the errors in the later notes, though their warnings about the method hold for the layer too.", "The remaining notes are on the crystal's structure and ground state.", "The ground state's two gaps alone don't show whether spin–orbit coupling has inverted the bands.", "Without spin–orbit coupling, the gap in r²SCAN+rVV10 of a compound of Pb, Bi or Po can be far wider than the real one, as it is in PbTe and Bi₂Te₃.", "With spin–orbit coupling a gap in r²SCAN+rVV10 is usually too narrow, unless the bands are inverted, so it needn't be nearer the real one than the gap without."], "caution": "Some of these results are doubtful; see the notes after them.", "structure": {"free_layer": {"layer_group_in_its_standard_setting": "p-31m", "cell": {"a": 7.281, "b": 7.281, "gamma": 120.0}, "columns": ["element", "x", "y", "height_Å"], "atoms": [["Bi", 0.3333, 0.6667, 0.0], ["Bi", 0.6667, 0.3333, 0.0], ["Si", 0.0, 0.0, -1.156], ["Si", 0.0, 0.0, 1.156], ["Te", 0.0, 0.674, -1.994], ["Te", 0.326, 0.326, -1.994], ["Te", 0.674, 0.0, -1.994], ["Te", 0.0, 0.326, 1.994], ["Te", 0.326, 0.0, 1.994], ["Te", 0.674, 0.674, 1.994]], "relaxed_in": "r²SCAN+rVV10"}, "bulk_crystal": {"cell": {"a": 7.302, "c": 21.84}, "sites": [["Bi", "6c", 0, 0, 0.1671], ["Si", "6c", 0, 0, 0.4471], ["Te", "18f", 0.002, 0.3272, 0.591]], "relaxed_in": "r²SCAN+rVV10", "starting_structure": "a calculated one from the Open Quantum Materials Database"}}, "values": {"exfoliation_energy_meV_per_Å2": 16.2, "exfoliation_energy_meV_per_atom": 75, "layer_band_gap_eV": 1.73, "layer_gap_is_direct": false, "layer_least_direct_gap_eV": 2.01, "layer_valence_top_at": "a point 0.5 of the way from Γ to M", "layer_conduction_bottom_at": "Γ", "layer_band_gap_hse06_eV": 1.97, "layer_band_gap_with_spin_orbit_eV": 0.97, "layer_ionisation_energy_eV": 5.52, "layer_electron_affinity_eV": 3.79, "layer_magnetic_order": "none", "layer_thickness_between_outermost_nuclei_Å": 3.99, "layer_strain_when_freed_percent": -0.3, "layer_spacing_in_the_crystal_Å": 7.28, "shortest_contact_between_layers_Å": 4.09}, "ground_state": {"method": "r²SCAN+rVV10", "program": "dft", "energy_above_hull_meV_per_atom": 0, "magnetic_order": "none"}, "notes_on_the_results": {"notes": ["Where the edges lie is less sure than the gap, since other valleys may come close.", "In HSE06, by the DFT code, at the same positions and without spin–orbit coupling, the layer's gap is 1.97 eV, indirect by 0.34 eV. The crystal's gap in HSE06 is 1.24 eV.", "In the DFT code's r²SCAN+rVV10, the layer's gap is 0.97 eV with spin–orbit coupling and 1.73 eV without."]}, "run_times": {"this_property": ["r²SCAN+rVV10 single point, 6 runs (10 atoms): from 8 s (4×4×4 k-mesh) to 14 s (12 k-points, cell with vacuum) on 4 vCPUs, summing to 66 s.", "r²SCAN+rVV10 single point, 3 runs (10 atoms, 4×4×4 k-mesh): 7 to 8 s each on 16 vCPUs, summing to 22 s.", "r²SCAN+rVV10 relaxation in a fixed cell, 3 runs (10 atoms, 16 k-points, cell with vacuum, 5 steps): 6 to 10 s each on 16 vCPUs (AMD EPYC), summing to 24 s.", "r²SCAN+rVV10 single point with band energies, 12 runs (10 atoms, cell with vacuum): from 10 s (16 k-points, bands at 31 k-points) to 15 s (16 k-points, bands at 50 k-points) on 16 vCPUs (AMD EPYC), summing to 2.5 min.", "HSE06 single point with band energies (10 atoms, 12 k-points, bands at 4 k-points, cell with vacuum): 29 s on 32 vCPUs (AMD EPYC).", "HSE06 single point with band energies (10 atoms, 4×4×4 k-mesh, bands at 2 k-points): 34 s on 16 vCPUs (AMD EPYC).", "r²SCAN+rVV10+SOC single point with band energies, 2 runs (10 atoms, 12 k-points, cell with vacuum): 26 s (bands at 10 k-points) and 49 s (with a search for the band edges over many further k-points) on 16 vCPUs (AMD EPYC).", "Together these used 1.7 vCPU-hours."]}}